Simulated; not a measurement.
{"formula": "YIr4Ga6", "space_group": "P-6m2", "property": "Mössbauer parameters", "of": {"nucleus": "193Ir"}, "method": {"name": "r²SCAN", "program": "dft", "known_error": "These runs use's own PAW data, which differ from the ground state's."}, "notes": ["Spin–orbit coupling is left out, which can move the gradients at and beside Ir. In our tests it moved some heavy elements' by next to nothing, and Bi's in Bi₂Se₃ by over half.", "Where the asymmetry is near 1, the signs and Vzz's axis say little."], "caution": "Some of these results are doubtful; see the notes after them.", "values": {"sites": {"Ir1": {"isomer_shift_mm_per_s": 1.08, "quadrupole_splitting_mm_per_s": -0.07}, "Ir2": {"isomer_shift_mm_per_s": 0.34, "quadrupole_splitting_mm_per_s": 3.08, "Vzz_1e21_V_per_m2": 17.5, "asymmetry": 0.95, "Vzz_axis": "along c"}}, "mean_isomer_shift_mm_per_s": 0.53}, "structure": {"cell": {"a": 7.353, "c": 3.843}, "sites": [["Y", "1a", 0, 0, 0], ["Ir", "1c", "1/3", "2/3", 0], ["Ir", "3k", 0.7977, 0.2023, 0.5], ["Ga", "3j", 0.5323, 0.4677, 0], ["Ga", "3k", 0.1926, 0.8074, 0.5]], "relaxed_in": "r²SCAN", "starting_structure": "a guess, made by putting other elements into a known structure and scaling its cell"}, "ground_state": {"method": "r²SCAN", "program": "dft", "energy_above_hull_meV_per_atom": 43, "magnetic_order": "none"}, "notes_on_the_results": {"notes": ["The parameters are for atoms at rest. Velocities are for the γ ray of 73 keV. The splitting has the sign of eQVzz, for the ground level's tabulated quadrupole moment Q of +751 mb (Stone, IAEA, INDC(NDS)-0833, 2021). A site's number counts its element's sites in the structure's order.", "At Ir1, a coarser mesh of k-points changes the quadrupole splitting by 0.04 mm/s.", "So its gradient, in 10²¹ V/m², isn't given as a value: Vzz = −0.49 along c and η = 0.", "By Löwdin's projections in the DFT code, Ir1's d orbitals hold 8.19 electrons, and dxy + dx²−y² − (dxz + dyz)/2 − dz² is +0.03, with z along the axis of Vzz; Ir2's d orbitals hold 8.15 electrons, and dxy + dx²−y² − (dxz + dyz)/2 − dz² is −0.06, with z along the axis of Vzz. These counts move charge from anions to cations, so they compare only between sites with like neighbours, and to about 0.03 electron. A positive imbalance makes Vzz more positive, but uneven p orbitals, which aren't counted, often outweigh it.", "The isomer shift is against Ir metal, from the density at the nucleus by a straight line that is fitted to the measured shifts of 7 sites. So few sites make the known error itself unsure, and five of them are complex ions, which we calculated in salts of our own choice."]}, "run_times": {"this_property": ["r²SCAN single point with electric field gradients (11 atoms, 1,377 k-points): 42 s on 4 vCPUs (Intel Xeon).", "r²SCAN single point with electric field gradients on a coarser k-mesh as a check (11 atoms, 637 k-points): 41 s on 4 vCPUs (Intel Xeon).", "r²SCAN single point (11 atoms, 637 k-points): 40 s on 4 vCPUs (AMD EPYC).", "Together these used 8.2 vCPU-minutes."]}}